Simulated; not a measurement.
{"material": "amorphous Ta₅₉Bi₄₁ oxide", "nominal_atomic_percent": {"Bi": 13.27, "O": 67.64, "Ta": 19.09}, "how_its_cells_were_made": "The learned potential PET-MAD-S 1.6 cooled 6 melts of about 99 atoms (starting temperature 4200 to 4400 K) at 92 to 97 K/ps, with its pressure corrected to DFT's, to 45% of their starting temperature, and then to 300 K in a few ps. VASP, in r²SCAN+rVV10 without spin, then relaxed each glass's atoms and volume at 0 K. Springs kept the hot anions from pairing. So fast a quench leaves more disorder than a real glass has, and the composition may really crystallise or unmix.", "cell": "Number 5 of 6. One cell's values scatter about the glass's.", "atoms_in_the_cell": {"Bi": 13, "O": 67, "Ta": 19}, "structure": {"method": "A learned potential's quench, last relaxed in r²SCAN+rVV10 by our DFT code.", "cubic_cell_side_angstrom": 11.645, "positions_angstrom": {"Bi": [[4.14, 6.34, 2.3], [3.11, 9.36, 7.89], [4.58, 3.91, 8.31], [9.25, 9.22, 0.32], [8.82, 6.7, 7.9], [0.67, 0.37, 10.85], [4.38, 0.96, 10.25], [10.75, 9.28, 6.11], [0.22, 5.04, 9.08], [9.45, 11.4, 9.02], [5.37, 10.24, 0.91], [2.84, 0.0, 4.99], [10.53, 6.08, 4.26]], "O": [[5.75, 3.29, 6.39], [10.83, 10.01, 10.5], [2.21, 11.36, 7.01], [10.94, 4.58, 11.63], [6.68, 9.1, 4.91], [0.0, 0.54, 8.72], [0.51, 3.11, 7.62], [6.1, 2.32, 8.71], [10.68, 4.19, 5.27], [2.02, 3.65, 1.08], [6.52, 0.56, 5.9], [4.57, 10.58, 8.98], [1.77, 4.4, 4.95], [3.81, 3.37, 10.32], [10.17, 5.0, 7.71], [0.88, 8.69, 7.6], [7.04, 5.95, 6.63], [5.97, 3.93, 0.41], [7.89, 4.9, 1.81], [10.19, 9.47, 8.16], [6.09, 6.03, 10.2], [8.17, 9.68, 10.18], [9.99, 2.68, 1.47], [8.41, 7.14, 11.56], [4.24, 9.07, 3.21], [10.85, 7.02, 9.2], [6.59, 9.01, 7.79], [10.06, 2.95, 9.14], [5.68, 8.78, 10.91], [1.02, 10.98, 4.18], [5.86, 6.73, 1.14], [8.37, 4.34, 10.81], [4.57, 10.03, 5.99], [3.52, 8.15, 0.65], [0.67, 6.83, 5.05], [3.27, 2.43, 7.69], [1.81, 9.81, 9.76], [10.57, 9.2, 3.17], [8.91, 1.41, 7.51], [7.42, 1.91, 2.17], [10.87, 1.84, 5.83], [1.69, 5.81, 7.64], [3.48, 10.75, 11.62], [3.65, 7.47, 9.41], [11.63, 5.0, 2.69], [2.24, 1.17, 9.59], [6.18, 11.38, 10.95], [9.9, 0.31, 3.28], [0.05, 2.32, 11.25], [4.23, 1.73, 0.77], [1.8, 1.76, 5.64], [5.44, 6.64, 4.3], [3.7, 5.62, 0.16], [0.52, 2.35, 3.06], [0.91, 7.93, 11.02], [6.71, 4.15, 4.06], [7.09, 11.46, 8.26], [9.73, 7.42, 6.16], [10.7, 11.47, 1.05], [8.24, 3.43, 6.53], [1.15, 9.95, 1.48], [4.62, 4.15, 2.43], [8.04, 10.85, 1.31], [4.07, 5.23, 6.09], [8.72, 10.34, 6.2], [8.99, 1.3, 11.26], [3.25, 7.67, 5.64]], "Ta": [[6.62, 3.61, 2.22], [0.12, 3.64, 1.45], [11.39, 10.73, 2.78], [3.87, 3.54, 0.54], [4.63, 7.05, 10.86], [1.6, 1.5, 7.8], [6.92, 10.33, 6.36], [0.09, 8.72, 9.33], [5.91, 5.07, 5.5], [0.52, 2.94, 4.8], [6.38, 10.05, 9.45], [2.21, 6.02, 5.9], [9.03, 0.81, 1.65], [7.05, 1.93, 7.12], [9.77, 3.03, 10.98], [4.83, 8.5, 4.79], [7.34, 5.67, 0.06], [2.12, 9.24, 0.05], [10.02, 3.02, 7.08]]}}, "density": {"method": "The volume that VASP's r²SCAN+rVV10 gave after the learned potential's quench.", "known_error": "It was 4% from the measured density (root mean square) in 45 oxide glasses and dense films.", "g_per_cm3": 7.6}, "thermal_conductivity": {"method": "Calculated by the harmonic theory of Allen and Feldman, in r²SCAN+rVV10 without spin, by our plane-wave PAW DFT code. That relaxed the cell's atoms again at its volume, to 0.003 eV/Å, and found its force constants by perturbation theory, at 500 eV and Γ. They were interpolated to 4×4×4 wavevectors, with the long-ranged forces of the Born charges. A mode's diffusivity sums its couplings to the others by the heat flux, and we gave that sum's delta function a Gaussian's standard deviation of 0.97 meV, which is four spacings of the lower half of the modes. The modes have Bose–Einstein statistics, and the structure is frozen at every temperature. Anharmonicity, the long free paths of sound waves, any electrons' heat and a film's interfaces are left out.", "known_error": "It usually reads low, and it failed its check on films. For about 55 bulk oxide glasses at room temperature, it gave a median 0.8 of the measured value, and 0.65 to 1.1 for eight in ten. About a quarter of those were measured as diffusivities, which we multiplied by our own heat capacities. For 19 oxide and nitride films the median was 0.8 too, but that range was 0.5 to 1.6, and it predicted the changes between one laboratory's films no better than assuming none. In–Zn and In–Ga–Zn oxides read 0.45 to 0.75, and no oxide of Hf or Zr could be checked. Other temperatures are nearly unchecked, and the cold values can be much lower still, as Si₃N₄'s was at 100 K.", "at_300_k_w_per_m_k": 0.514, "along_x_y_and_z_at_300_k_w_per_m_k": [0.56, 0.523, 0.459], "by_temperature_w_per_m_k": {"100 K": 0.262, "150 K": 0.352, "200 K": 0.422, "250 K": 0.475, "300 K": 0.514, "400 K": 0.565, "500 K": 0.594, "600 K": 0.611}}, "dielectric_response": {"method": "Perturbation theory in r²SCAN+rVV10 by our DFT code, on a shifted 2×2×2 mesh, with the ions' part from the harmonic modes at Γ. One soft mode can dominate that part in a cell.", "known_error": "These weren't themselves checked against measurements. In 356 oxide cells both constants were a median 2% above those of a method in VASP, whose static constant erred by about 25% against measured oxides. That one was 1.6 to 1.8 times too high for five of nine films with much La or Zr, and only 0.4 to 0.6 of the four highest measured constants, those of Nb₂O₅, SrTa₂O₆, LaLuO₃ and a bismuth borate.", "electronic_dielectric_constant": 4.33, "static_dielectric_constant": 23.9, "mean_born_charges_e": {"Bi": 4.19, "O": -2.46, "Ta": 5.79}}, "run_times": ["r²SCAN+rVV10 relaxation, perturbation theory with a field and Allen–Feldman sums in our DFT code (99 atoms): 788 s on 16 vCPUs (AMD EPYC)."]}